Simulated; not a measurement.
{"formula": "Ba11Ta6S26", "space_group": "P1", "property": "electric field gradients and quadrupole couplings", "method": {"name": "r²SCAN+rVV10", "program": "dft", "known_error": "In our tests on 74 crystals, 83 quadrupole couplings of various elements lay typically 10% from the measured ones, and within 25% four times in five, though small ones can be far off."}, "notes": ["The gradients are for atoms at rest. Vzz is the tensor's principal value of largest size. A coupling is the size of eQVzz/h, for the isotope's tabulated quadrupole moment Q (Stone, IAEA, INDC(NDS)-0833, 2021). A site's number counts its element's sites in the structure's order.", "Spin–orbit coupling is left out, which can move the gradients at and beside Ta. In our tests it moved some heavy elements' by next to nothing, and Bi's in Bi₂Se₃ by over half."], "caution": "Some of these results are doubtful; see the notes after them.", "values": {"sites": {"Ba1": {"Vzz_1e21_V_per_m2": -8.57, "asymmetry": 0.45, "isotope": "137Ba", "quadrupole_coupling_size_MHz": 48.9, "highest_NQR_line_MHz": 25.3}, "Ba2": {"Vzz_1e21_V_per_m2": -12.2, "asymmetry": 0.85, "isotope": "137Ba", "quadrupole_coupling_size_MHz": 69.8, "highest_NQR_line_MHz": 38.9}, "Ba3": {"Vzz_1e21_V_per_m2": 10.6, "asymmetry": 0.1, "isotope": "137Ba", "quadrupole_coupling_size_MHz": 60.7, "highest_NQR_line_MHz": 30.4}, "Ba4": {"Vzz_1e21_V_per_m2": -8.07, "asymmetry": 0.63, "isotope": "137Ba", "quadrupole_coupling_size_MHz": 46.0, "highest_NQR_line_MHz": 24.5}, "Ba5": {"Vzz_1e21_V_per_m2": 3.74, "asymmetry": 0.18, "isotope": "137Ba", "quadrupole_coupling_size_MHz": 21.3, "highest_NQR_line_MHz": 10.7}, "Ba6": {"Vzz_1e21_V_per_m2": 3.15, "asymmetry": 0.58, "isotope": "137Ba", "quadrupole_coupling_size_MHz": 18.0, "highest_NQR_line_MHz": 9.46}, "Ba7": {"Vzz_1e21_V_per_m2": -8.7, "asymmetry": 0.3, "isotope": "137Ba", "quadrupole_coupling_size_MHz": 49.6, "highest_NQR_line_MHz": 25.2}, "Ba8": {"Vzz_1e21_V_per_m2": -9.08, "asymmetry": 0.9, "isotope": "137Ba", "quadrupole_coupling_size_MHz": 51.8, "highest_NQR_line_MHz": 29.2}, "Ba9": {"Vzz_1e21_V_per_m2": -8.26, "asymmetry": 0.58, "isotope": "137Ba", "quadrupole_coupling_size_MHz": 47.2, "highest_NQR_line_MHz": 24.9}, "Ba10": {"Vzz_1e21_V_per_m2": 3.94, "asymmetry": 0.99, "isotope": "137Ba", "quadrupole_coupling_size_MHz": 22.5, "highest_NQR_line_MHz": 13.0}, "Ba11": {"Vzz_1e21_V_per_m2": 4.23, "asymmetry": 0.55, "isotope": "137Ba", "quadrupole_coupling_size_MHz": 24.1, "highest_NQR_line_MHz": 12.7}, "Ta1": {"Vzz_1e21_V_per_m2": 11.4, "asymmetry": 0.36, "isotope": "181Ta", "quadrupole_coupling_size_MHz": 872, "highest_NQR_line_MHz": 184}, "Ta2": {"Vzz_1e21_V_per_m2": -7.84, "asymmetry": 0.88, "isotope": "181Ta", "quadrupole_coupling_size_MHz": 601, "highest_NQR_line_MHz": 118}, "Ta3": {"Vzz_1e21_V_per_m2": -14.5, "asymmetry": 0.8, "isotope": "181Ta", "quadrupole_coupling_size_MHz": 1109, "highest_NQR_line_MHz": 221}, "Ta4": {"Vzz_1e21_V_per_m2": -10.1, "asymmetry": 0.75, "isotope": "181Ta", "quadrupole_coupling_size_MHz": 771, "highest_NQR_line_MHz": 155}, "Ta5": {"Vzz_1e21_V_per_m2": 7.29, "asymmetry": 0.92, "isotope": "181Ta", "quadrupole_coupling_size_MHz": 559, "highest_NQR_line_MHz": 109}, "Ta6": {"Vzz_1e21_V_per_m2": 8.47, "asymmetry": 0.39, "isotope": "181Ta", "quadrupole_coupling_size_MHz": 649, "highest_NQR_line_MHz": 137}, "S1": {"Vzz_1e21_V_per_m2": 2.39, "asymmetry": 0.49, "Vzz_axis": "at 57° to its shortest bond (to Ta)", "isotope": "33S", "quadrupole_coupling_size_MHz": 4.01, "highest_NQR_line_MHz": 2.08}, "S2": {"Vzz_1e21_V_per_m2": -3.38, "asymmetry": 0.7, "Vzz_axis": "at 81° to its shortest bond (to Ta)", "isotope": "33S", "quadrupole_coupling_size_MHz": 5.67, "highest_NQR_line_MHz": 3.06}, "S3": {"Vzz_1e21_V_per_m2": 3.85, "asymmetry": 0.05, "Vzz_axis": "at 75° to its shortest bond (to Ta)", "isotope": "33S", "quadrupole_coupling_size_MHz": 6.46, "highest_NQR_line_MHz": 3.23}, "S4": {"Vzz_1e21_V_per_m2": -3.71, "asymmetry": 0.52, "Vzz_axis": "towards a neighbouring Ba", "isotope": "33S", "quadrupole_coupling_size_MHz": 6.23, "highest_NQR_line_MHz": 3.25}, "S5": {"Vzz_1e21_V_per_m2": 3.7, "asymmetry": 0.11, "Vzz_axis": "at 77° to its shortest bond (to Ta)", "isotope": "33S", "quadrupole_coupling_size_MHz": 6.21, "highest_NQR_line_MHz": 3.11}, "S6": {"Vzz_1e21_V_per_m2": 4.21, "asymmetry": 0.55, "Vzz_axis": "towards a neighbouring Ta", "isotope": "33S", "quadrupole_coupling_size_MHz": 7.07, "highest_NQR_line_MHz": 3.7}, "S7": {"Vzz_1e21_V_per_m2": -1.39, "asymmetry": 0.78, "Vzz_axis": "at 37° to its shortest bond (to Ta)", "isotope": "33S", "quadrupole_coupling_size_MHz": 2.33, "highest_NQR_line_MHz": 1.28}, "S8": {"Vzz_1e21_V_per_m2": 4.24, "asymmetry": 0.43, "Vzz_axis": "at 80° to its shortest bond (to Ta)", "isotope": "33S", "quadrupole_coupling_size_MHz": 7.11, "highest_NQR_line_MHz": 3.66}, "S9": {"Vzz_1e21_V_per_m2": 2.51, "asymmetry": 0.61, "Vzz_axis": "at 58° to its shortest bond (to Ta)", "isotope": "33S", "quadrupole_coupling_size_MHz": 4.21, "highest_NQR_line_MHz": 2.23}, "S10": {"Vzz_1e21_V_per_m2": -2.76, "asymmetry": 0.17, "Vzz_axis": "towards a neighbouring Ta", "isotope": "33S", "quadrupole_coupling_size_MHz": 4.63, "highest_NQR_line_MHz": 2.33}, "S11": {"Vzz_1e21_V_per_m2": -3.7, "asymmetry": 0.94, "Vzz_axis": "at 13° to its shortest bond (to Ta)", "isotope": "33S", "quadrupole_coupling_size_MHz": 6.21, "highest_NQR_line_MHz": 3.53}, "S12": {"Vzz_1e21_V_per_m2": -3.94, "asymmetry": 0.66, "Vzz_axis": "at 81° to its shortest bond (to Ta)", "isotope": "33S", "quadrupole_coupling_size_MHz": 6.62, "highest_NQR_line_MHz": 3.54}, "S13": {"Vzz_1e21_V_per_m2": -1.98, "asymmetry": 0.99, "isotope": "33S", "quadrupole_coupling_size_MHz": 3.31, "highest_NQR_line_MHz": 1.91}, "S14": {"Vzz_1e21_V_per_m2": -2.03, "asymmetry": 0.97, "Vzz_axis": "at 65° to its shortest bond (to Ta)", "isotope": "33S", "quadrupole_coupling_size_MHz": 3.41, "highest_NQR_line_MHz": 1.95}, "S15": {"Vzz_1e21_V_per_m2": -3.8, "asymmetry": 0.75, "Vzz_axis": "at 85° to its shortest bond (to Ta)", "isotope": "33S", "quadrupole_coupling_size_MHz": 6.37, "highest_NQR_line_MHz": 3.47}, "S16": {"Vzz_1e21_V_per_m2": -3.67, "asymmetry": 0.67, "Vzz_axis": "at 87° to its shortest bond (to Ta)", "isotope": "33S", "quadrupole_coupling_size_MHz": 6.17, "highest_NQR_line_MHz": 3.3}, "S17": {"Vzz_1e21_V_per_m2": 2.69, "asymmetry": 0.93, "Vzz_axis": "at 78° to its shortest bond (to Ta)", "isotope": "33S", "quadrupole_coupling_size_MHz": 4.52, "highest_NQR_line_MHz": 2.57}, "S18": {"Vzz_1e21_V_per_m2": -3.33, "asymmetry": 0.94, "Vzz_axis": "at 80° to its shortest bond (to Ta)", "isotope": "33S", "quadrupole_coupling_size_MHz": 5.58, "highest_NQR_line_MHz": 3.18}, "S19": {"Vzz_1e21_V_per_m2": -3.84, "asymmetry": 0.63, "Vzz_axis": "at 13° to its shortest bond (to Ba)", "isotope": "33S", "quadrupole_coupling_size_MHz": 6.45, "highest_NQR_line_MHz": 3.43}, "S20": {"Vzz_1e21_V_per_m2": -2.06, "asymmetry": 0.32, "Vzz_axis": "at 14° to its shortest bond (to Ta)", "isotope": "33S", "quadrupole_coupling_size_MHz": 3.45, "highest_NQR_line_MHz": 1.75}, "S21": {"Vzz_1e21_V_per_m2": -2.15, "asymmetry": 0.38, "Vzz_axis": "at 14° to its shortest bond (to Ta)", "isotope": "33S", "quadrupole_coupling_size_MHz": 3.6, "highest_NQR_line_MHz": 1.85}, "S22": {"Vzz_1e21_V_per_m2": 3.68, "asymmetry": 0.36, "Vzz_axis": "at 72° to its shortest bond (to Ta)", "isotope": "33S", "quadrupole_coupling_size_MHz": 6.17, "highest_NQR_line_MHz": 3.15}, "S23": {"Vzz_1e21_V_per_m2": -1.97, "asymmetry": 0.64, "Vzz_axis": "at 75° to its shortest bond (to Ta)", "isotope": "33S", "quadrupole_coupling_size_MHz": 3.31, "highest_NQR_line_MHz": 1.76}, "S24": {"Vzz_1e21_V_per_m2": -1.82, "asymmetry": 0.95, "Vzz_axis": "at 61° to its shortest bond (to Ta)", "isotope": "33S", "quadrupole_coupling_size_MHz": 3.05, "highest_NQR_line_MHz": 1.74}, "S25": {"Vzz_1e21_V_per_m2": 3.52, "asymmetry": 0.92, "Vzz_axis": "at 68° to its shortest bond (to Ta)", "isotope": "33S", "quadrupole_coupling_size_MHz": 5.91, "highest_NQR_line_MHz": 3.34}, "S26": {"Vzz_1e21_V_per_m2": 2.3, "asymmetry": 0.49, "Vzz_axis": "at 58° to its shortest bond (to Ta)", "isotope": "33S", "quadrupole_coupling_size_MHz": 3.87, "highest_NQR_line_MHz": 2.01}}}, "structure": {"cell": {"a": 6.818, "b": 11.958, "c": 14.323, "alpha": 97.41, "beta": 102.66, "gamma": 90.5}, "sites": [["Ba", "1a", 0, 0, 0], ["Ba", "1a", 0.019, 0.7003, 0.2077], ["Ba", "1a", 0.1018, 0.3572, 0.2148], ["Ba", "1a", 0.2034, 0.0632, 0.418], ["Ba", "1a", 0.2986, 0.4274, 0.5978], ["Ba", "1a", 0.4172, 0.1315, 0.8153], ["Ba", "1a", 0.5058, 0.4904, 0.003], ["Ba", "1a", 0.6066, 0.1599, 0.2045], ["Ba", "1a", 0.7152, 0.5562, 0.4205], ["Ba", "1a", 0.7844, 0.921, 0.5958], ["Ba", "1a", 0.9052, 0.628, 0.8088], ["Ta", "1a", 0.233, 0.7346, 0.4769], ["Ta", "1a", 0.3605, 0.7881, 0.714], ["Ta", "1a", 0.4774, 0.8101, 0.954], ["Ta", "1a", 0.7288, 0.2317, 0.4788], ["Ta", "1a", 0.8777, 0.2835, 0.7114], ["Ta", "1a", 0.9726, 0.3194, 0.9443], ["S", "1a", 0.0276, 0.5038, 0.0224], ["S", "1a", 0.0645, 0.6708, 0.612], ["S", "1a", 0.0563, 0.1808, 0.6057], ["S", "1a", 0.0862, 0.0938, 0.2097], ["S", "1a", 0.1652, 0.384, 0.8099], ["S", "1a", 0.1712, 0.8688, 0.8272], ["S", "1a", 0.2093, 0.5561, 0.3907], ["S", "1a", 0.2762, 0.9247, 0.6057], ["S", "1a", 0.2744, 0.2515, 0.0225], ["S", "1a", 0.3251, 0.7509, 0.0628], ["S", "1a", 0.417, 0.8192, 0.3888], ["S", "1a", 0.4181, 0.6396, 0.8247], ["S", "1a", 0.4479, 0.3046, 0.3916], ["S", "1a", 0.5146, 1.0032, 0.0064], ["S", "1a", 0.5404, 0.6806, 0.6015], ["S", "1a", 0.5647, 0.1758, 0.6094], ["S", "1a", 0.6611, 0.8828, 0.8004], ["S", "1a", 0.6715, 0.3764, 0.8186], ["S", "1a", 0.7082, 0.4952, 0.211], ["S", "1a", 0.7034, 0.0514, 0.3988], ["S", "1a", 0.7657, 0.2515, 0.0296], ["S", "1a", 0.791, 0.4235, 0.6054], ["S", "1a", 0.8048, 0.7564, 0.0062], ["S", "1a", 0.9187, 0.7969, 0.406], ["S", "1a", 0.9205, 0.1378, 0.8187], ["S", "1a", 0.9579, 0.3097, 0.4053]], "relaxed_in": "r²SCAN+rVV10", "starting_structure": "a calculated one from the Alexandria database"}, "ground_state": {"method": "r²SCAN+rVV10", "program": "dft", "energy_above_hull_meV_per_atom": 22, "magnetic_order": "none"}, "notes_on_the_results": {"notes": ["By Löwdin's projections, S12's p orbital along the axis of Vzz holds 1.63 electrons, and the two across it 1.54 each on average; S6's p orbital along the axis of Vzz holds 1.50 electrons, and the two across it 1.58 each on average; S8's p orbital along the axis of Vzz holds 1.52 electrons, and the two across it 1.58 each on average. These counts move charge from anions to cations, so they compare only between sites with like neighbours, and to about 0.03 electron. In our tests an imbalance of under 0.2 electron followed the gradient poorly.", "Where the asymmetry is near 1, Vzz's sign and axis say little.", "The remaining notes are on the crystal's structure and ground state.", "At its size, the gap in r²SCAN+rVV10 is typically 20 to 40% too narrow, by our tests, and can be under half the real one."]}, "run_times": {"this_property": ["r²SCAN+rVV10 single point with electric field gradients (43 atoms, 48 k-points): 96 s on 16 vCPUs (AMD EPYC).", "r²SCAN+rVV10 single point (43 atoms, 48 k-points): 2.0 min on 16 vCPUs (AMD EPYC).", "Together these used 58 vCPU-minutes."]}}